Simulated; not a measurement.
{"formula": "K2Cd(SeCN)4·2H2O", "space_group": "C2/c", "property": "effective masses", "method": {"name": "r²SCAN+rVV10 without spin–orbit coupling or phonons, as the bare bands' conductivity masses, averaged over each edge's carriers at 300 K", "program": "The DFT code and BoltzTraP2 26.3.1", "known_error": "We have no test on bands as narrow as its holes', whose masses depend strongly on the functional, and whose real carriers often hop as small polarons, while in our tests the electrons' masses of 12 semiconductors were 8% off HSE06's."}, "notes": ["A carrier's mass is the harmonic mean over directions.", "The distance to the next band is the least at one k-point, among the states within 0.1 eV of the edge.", "Values are capped at 50 mₑ. A heavier mass is only rough, and the interpolation's noise can make it far too light.", "Coordinates of k are in the reciprocal axes of the conventional cell.", "The remaining notes are on the crystal's structure and ground state.", "The gap in r²SCAN+rVV10 is typically 20 to 30% too narrow, by our tests."], "structure": {"cell": {"a": 21.472, "b": 4.297, "c": 17.79, "beta": 112.39}, "sites": [["K", "8f", 0.1777, 0.0718, 0.0536], ["Cd", "4e", 0, 0.5474, 0.25], ["C", "8f", 0.0624, 0.325, 0.6025], ["C", "8f", 0.1558, 0.3494, 0.386], ["O", "8f", 0.2389, 0.3404, 0.7878], ["N", "8f", 0.1101, 0.4311, 0.5958], ["N", "8f", 0.1861, 0.4564, 0.4499], ["H", "8f", 0.1907, 0.3589, 0.7717], ["H", "8f", 0.2458, 0.1486, 0.7609], ["Se", "8f", 0.0095, 0.1469, 0.885], ["Se", "8f", 0.1098, 0.1831, 0.2866]], "relaxed_in": "r²SCAN+rVV10", "starting_structure": "a measured one from the Crystallography Open Database"}, "values": {"electron_mass_mₑ": 0.92, "electron_masses_by_direction_mₑ": {"at 12° from c": 0.69, "along b": 0.91, "at 12° from the normal to the bc plane": 1.4}, "electron_density_of_states_mass_mₑ": 0.87, "effective_density_of_conduction_states_at_300_K_per_cm3": 2e+19, "conduction_bottom_at": "Γ", "distance_to_the_next_conduction_band_eV": 0.13, "hole_mass_mₑ": 5.7, "hole_masses_by_direction_mₑ": {"along c": 2.5, "along b": 8.1, "normal to the bc plane": "over 50"}, "hole_density_of_states_mass_mₑ": 7.6, "effective_density_of_valence_states_at_300_K_per_cm3": 5.2e+20, "valence_top_at": "zone-boundary point k = (1, 0, 0)", "distance_to_the_next_valence_band_eV": 0.0}, "ground_state": {"method": "r²SCAN+rVV10", "program": "dft", "energy_above_hull_meV_per_atom": 232, "magnetic_order": "none"}, "notes_on_the_results": {"notes": ["The valence band comes within 0.02 eV of its top at Γ too.", "Holes, whose edge lies at the zone-boundary point k = (1, 0, 0): 2.51 mₑ along c, 8.10 along b and 220 normal to the bc plane, with a harmonic mean of 5.71. Their band comes within 0.02 eV of that edge at Γ, where the gap counts as direct. Their density-of-states mass, with all bands and valleys, is 7.56 mₑ. At the edge's own wavevector, the next band lies 0.15 eV lower. Among the states within 0.1 eV of the edge, that vertical distance falls to zero."]}, "run_times": {"this_property": ["r²SCAN+rVV10 single point with band energies, 7 runs (42 atoms, 20 k-points): from 10 s (bands at 1 k-point) to 1.9 min (bands at 320 k-points) on 16 vCPUs (AMD EPYC), summing to 6.5 min.", "BoltzTraP2, band interpolation and Boltzmann transport (42 atoms, 10 bands, 446 irreducible k-points): 12 s on 4 vCPUs (AMD EPYC).", "Together these used 1.8 vCPU-hours."]}}